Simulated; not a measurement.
{"formula": "Ba2Sr(PO4)2", "space_group": "R-3m", "property": "Seebeck coefficient against doping and temperature", "of": {"carriers": "holes"}, "method": {"name": "Boltzmann equation at a constant relaxation time, on HSE06's bands with spin–orbit coupling, as our own script fitted them to its levels and r²SCAN's", "program": "The DFT code and BoltzTraP2 26.3.1", "known_error": "In our only tests with gaps over 1 eV in r²SCAN, on three oxides and TiCoSb, whose gaps reach 2.2 eV, it fell short of all 14 measured coefficients, typically by a third."}, "notes": ["BoltzTraP2 interpolated the bands from 88 k-points that symmetry leaves distinct, and misses further points near the edges by about 1 meV.", "Each mass is that of one parabolic band with as many holes and the same conductivity or Seebeck coefficient.", "The values without an axis are for grains of all orientations side by side.", "While one sign of carrier conducts, the coefficient depends on how the relaxation time changes with energy, and not on its length. The second set of values has scattering in proportion to the density of states, which in doped crystals missed measurements by more, nearly always falling short, and sometimes had the wrong sign.", "Doping only moves the Fermi level in the static crystal's bands, which is crude at 10²¹ per cm³. Phonon drag and polarons are left out, and whether the crystal can be so doped or so heated isn't calculated.", "The remaining notes are on the crystal's structure and ground state.", "The gap in r²SCAN is typically 20 to 30% too narrow, by our tests."], "caution": "Some of these results are doubtful; see the notes after them.", "structure": {"cell": {"a": 5.547, "c": 20.773}, "sites": [["Ba", "6c", 0, 0, 0.2072], ["Sr", "3a", 0, 0, 0], ["P", "6c", 0, 0, 0.4035], ["O", "6c", 0, 0, 0.33], ["O", "18h", 0.1521, 0.8479, 0.5712]], "relaxed_in": "r²SCAN", "starting_structure": "a calculated one from the Materials Project"}, "values": {"net_doping_per_cm3": [1e+18, 1e+19, 1e+20, 1e+21], "seebeck_coefficient_microvolt_per_K": {"300 K": [675, 477, 285, 122], "600 K": [771, 573, 376, 186], "900 K": [816, 617, 419, 224]}, "seebeck_coefficient_with_scattering_by_density_of_states_microvolt_per_K": {"300 K": [582, 385, 199, 64], "600 K": [696, 498, 302, 122], "900 K": [758, 559, 362, 170]}, "seebeck_coefficient_by_axis_microvolt_per_K": {"a": {"300 K": [678, 481, 290, 126], "600 K": [776, 578, 381, 191], "900 K": [823, 625, 427, 232]}, "c": {"300 K": [672, 474, 282, 118], "600 K": [767, 569, 372, 182], "900 K": [810, 611, 413, 217]}}, "conductivity_over_relaxation_time_1e18_per_ohm_m_s": {"300 K": [0.0095, 0.094, 0.93, 8.4], "600 K": [0.0072, 0.072, 0.71, 6.4], "900 K": [0.005, 0.05, 0.5, 4.6]}, "conductivity_over_relaxation_time_by_axis_1e18_per_ohm_m_s": {"a": {"300 K": [0.0061, 0.061, 0.6, 5.5], "600 K": [0.0048, 0.048, 0.47, 4.4], "900 K": [0.0034, 0.034, 0.34, 3.2]}, "c": {"300 K": [0.016, 0.16, 1.6, 14], "600 K": [0.012, 0.12, 1.2, 11], "900 K": [0.0082, 0.082, 0.81, 7.4]}}, "fermi_level_below_the_valence_band_top_eV": {"300 K": [-0.13, -0.07, -0.01, 0.08], "600 K": [-0.34, -0.22, -0.1, 0.04], "900 K": [-0.57, -0.39, -0.21, -0.03]}, "conductivity_mass_in_electron_masses": {"300 K": [3.0, 3.0, 3.0, 3.4], "600 K": [3.9, 3.9, 4.0, 4.4], "900 K": [5.6, 5.6, 5.7, 6.2]}, "seebeck_mass_in_electron_masses": {"300 K": [4.1, 4.1, 4.2, 4.6], "600 K": [4.3, 4.3, 4.3, 4.3], "900 K": [4.0, 4.0, 4.0, 3.9]}, "highest_power_factor_over_relaxation_time_1e10_W_per_m_K2_s": {"300 K": 13, "600 K": 22, "900 K": 23}, "doping_at_that_power_factor_per_cm3": {"300 K": 8e+20, "600 K": 1e+21, "900 K": 1e+21}, "seebeck_coefficient_at_that_power_factor_microvolt_per_K": {"300 K": 138, "600 K": 186, "900 K": 224}, "gap_of_these_bands_eV": 7.16}, "ground_state": {"method": "r²SCAN", "program": "dft", "energy_above_hull_meV_per_atom": 9, "magnetic_order": "none"}, "notes_on_the_results": {"notes": ["The bands are r²SCAN's, corrected by a fit to HSE06's own levels at 43 k-points. Near the edges the fit misses a point that is left out of it by about 2 meV, on average.", "The bands have a gap of 7.16 eV, against a gap of 6.11 eV in r²SCAN with spin–orbit coupling.", "Within 0.3 eV of their top, the valence bands have maxima at the zone-boundary point k = (0, 0, 1.5) (one valley) and at the zone-boundary point k = (0, 0, 1.5) (one valley, 0.04 eV lower). Here k is in the reciprocal axes of the conventional cell. Valleys with a barrier of under 15 meV between them count as one.", "The highest power factor is sought among the dopings of 10¹⁷ to 10²¹ per cm³ that give the coefficient the carriers' own sign, and leave the Fermi level within 0.5 eV of the gap. At 600 and 900 K it is still rising at one of those limits."]}, "run_times": {"this_property": ["r²SCAN+SOC single point with band energies, 4 runs (13 atoms, 4×4×4 k-mesh): from 6 s (bands at 5 k-points) to 23 s (bands at 72 k-points) on 16 vCPUs (AMD EPYC), summing to 45 s.", "Gaussian-process model of a hybrid's correction to the bands, 3 runs: 1 to 2 s each on 4 vCPUs (AMD EPYC), summing to 5 s.", "HSE06+SOC single point with band energies, 2 runs (13 atoms, 25 k-points, light settings): 98 s (bands at 21 k-points) and 1.8 min (bands at 17 k-points) on 16 vCPUs (AMD EPYC).", "BoltzTraP2, band interpolation and Boltzmann transport (13 atoms, 13 bands, 88 irreducible k-points): 6 s on 4 vCPUs (AMD EPYC).", "BoltzTraP2, band interpolation and search for valleys (13 atoms, 13 bands, 88 irreducible k-points): 3 s on 4 vCPUs (AMD EPYC).", "Together these used 68 vCPU-minutes."]}}